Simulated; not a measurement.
{"material": "amorphous Ge₂₁Se₆₄.₈S₁₄.₂", "family": "chalcogenide glasses", "design": {"Ge": 21, "As": 0, "Sb": 0, "Si": 0, "Ga": 0, "chalcogens": {"Se": 82, "S": 18}}, "nominal_atomic_percent": {"Ge": 21, "Se": 64.78, "S": 14.22}, "method": "A learned potential (a NEP fitted to r²SCAN-D3) cooled 16 melts of about 400 atoms from 1400 K at 0.5 K/ps in LAMMPS. The melts were cooled under 0.1 GPa, which was then released. The densities and neighbours are the potential's, at 300 K, over the 16 that stayed amorphous. The mean coordination counts an atom's neighbours, which lie within 1.18 times the sum of the covalent radii. The neighbours are counted in the same way. The rest are means over small cells, which the potential quenched faster. r²SCAN-D3 in the DFT code relaxed the atoms without spin, in a cell whose volume the potential had set, and HSE06 was run on the result. A gap lies between a cell's highest filled and lowest empty levels at Γ. The gap without tail states leaves about four orbitals per hundred atoms out of each band. The formation energy is from the elements' crystals, with no correction. The quench is many orders of magnitude faster than any real melt's, and the glass has no hydrogen or pores, so a deposited film may be denser or lighter. This composition may crystallise or unmix when it is really melted. In tests r²SCAN-D3 lowered the potential's resting cells by 20 to 75 meV/atom, so the potential's structures are approximate.", "check_against_measurements": {"summary": "This method's density was compared with 44 bulk chalcogenide glasses. It was 5% low on average and 12% low at worst, and a change between any two was off by 4.4% (root mean square). Between like glasses of one series it did no better than keeping the volume of an atom constant. The error follows the composition, for a reason that is unchecked. Ge–As–Se glasses with at most 25% Ge and at least 60% Se were 6 to 10% too light and GeS₂ 12%, while selenides with 33 to 40% Ge were within 2%, glasses with Ga within about 3%, and tellurides 0 to 5% too light. The number density is the same quantity over the known mean mass, so it has the same errors. No deposited film was compared, and nor was any gap, formation energy or coordination number.", "properties": {"density": {"bar": "met", "least_change_taken_as_resolved": "13%"}, "number density": {"bar": "met", "least_change_taken_as_resolved": "13%"}}}, "density_g_per_cm3": {"mean": 3.681, "standard_error": 0.01}, "atoms_per_nm3": {"mean": 31.24, "standard_error": 0.082}, "mean_coordination": {"mean": 2.424, "standard_error": 0.001}, "formation_energy_ev_per_atom": {"mean": -0.111, "standard_error": 0.004}, "r2scan_gap_ev": {"mean": 1.453, "standard_error": 0.066}, "r2scan_gap_without_tail_states_ev": {"mean": 1.84, "standard_error": 0.052}, "hse06_gap_ev": {"mean": 2.081, "standard_error": 0.077}, "hse06_gap_without_tail_states_ev": {"mean": 2.487, "standard_error": 0.058}, "each_glass_density_g_per_cm3": [3.696, 3.746, 3.682, 3.736, 3.693, 3.679, 3.585, 3.666, 3.694, 3.678, 3.646, 3.697, 3.69, 3.652, 3.643, 3.718], "neighbours": {"Ge": {"Ge": {"number": 0.01, "distance_angstrom": 2.804}, "S": {"number": 0.968, "distance_angstrom": 2.246}, "Se": {"number": 3.031, "distance_angstrom": 2.386}}, "S": {"Ge": {"number": 1.428, "distance_angstrom": 2.246}, "S": {"number": 0.068, "distance_angstrom": 2.056}, "Se": {"number": 0.504, "distance_angstrom": 2.218}}, "Se": {"Ge": {"number": 0.982, "distance_angstrom": 2.386}, "S": {"number": 0.111, "distance_angstrom": 2.218}, "Se": {"number": 0.911, "distance_angstrom": 2.369}}}, "small_cells": {"asked": 6, "relaxed": 6, "with_hse06": 6, "whose_relaxation_ended_early": 0, "with_crystalline_order": 0}, "run_times": ["a learned potential's quench at 0.5 K/ps in LAMMPS, 4 melts to a run, 4 runs (400 to 401 atoms): 4,035 to 5,575 s each on 4 vCPUs (AMD EPYC, Intel Xeon).", "a learned potential's quench of 6 small cells in LAMMPS (80 atoms): 322 s on 4 vCPUs (AMD EPYC).", "r²SCAN-D3 relaxation, 6 runs (80 to 82 atoms): 131 to 440 s each on 16 vCPUs (AMD EPYC, Intel Xeon).", "r²SCAN-D3 single point, 6 runs (80 to 82 atoms): 9 to 19 s each on 16 vCPUs (AMD EPYC, Intel Xeon).", "HSE06 single point, 6 runs (80 to 82 atoms): 40 to 72 s each on 16 vCPUs (AMD EPYC, Intel Xeon)."]}